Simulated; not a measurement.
{"fragment": "HCOO", "formula": "CHO2", "covered_by": "tmm*, 3 in the cell, or 2.2 a nm²", "abbreviations": {"tmm": "trimethylenemethane, C4H6"}, "face": "Ru(10-15)", "about": "Part of a network of reactions for the thermal atomic layer deposition of Ru on itself. The slab was cut from the crystal at rev-vdW-DF2's lattice (a = 2.711, c = 4.276 Å), and is 7.2 Å thick, with its lowest 50% of atoms held. It has narrow (0001) terraces, between steps of both close-packed sorts. In rev-vdW-DF2's tests of this slab with Cl, CO and an adatom, a finer k-mesh than the energies' moved an energy of adsorption by up to 0.01 eV (0.6%), a wider cell (where the site was the same) by 0.01 eV (0.6%), and more held layers by 0.13 eV (7.0%), where the percentages are of those energies' mean size.", "method": "Plane-wave PAW DFT in our DFT code. rev-vdW-DF2 made the structures and vibrations, from starts that learned potentials proposed, and r²SCAN+rVV10, optB88-vdW and RPBE are single points on those structures. optB88-vdW is close kin to rev-vdW-DF2, so their agreement shows little. RPBE has no dispersion, so it binds large fragments too weakly, to the slab and to each other. A star marks what is adsorbed. Energies are electronic, with no zero-point energy unless they say so. PET-MAD ran with D3 dispersion. The slab is Ru80, with its lowest 40 atoms held, in a cell of 1.35 nm² by 25 Å, with a dipole correction. Its k-mesh is 2×2 shifted for structures and 3×3 for energies, which are extrapolated from a Gaussian smearing of 0.2 eV. Each energy had a search for lower electronic states. rev-vdW-DF2's also tested for a magnet, and the other methods have spin only where it found one. In a bond or a structure the slab's atoms are marked (s) and the layer's (l), and z is from the slab's highest atom under the layer alone. Atoms count as bonded within 1.22 times the sum of their covalent radii plus 0.1 Å, and hollows of different stacking aren't told apart. Wavenumbers are with the slab held still, so by the reduced mass the stretch of a bond to one of its atoms is too low, by up to about half where that atom is much the lighter. The layer is held still too, so the stretch of a heavy atom's bond to one of its light atoms can be several times too low. The layer's copies are spectators, and whatever the equation names is added to them. Every structure has that same count, which stay whole on the slab but are arranged anew, and its energy is taken against the layer alone, as its own search arranged it, which needn't be the lowest way. What is added can squeeze the spectators into the rest of a small cell, which can cost more than on a wide face at this coverage. Only a metal atom that is added, bare or in a complex, may bond to spectators, and not if one of its ligands is their like. Any other bond to one counts as another species, and so as another step. Whether such a layer would form, or last at a process's temperature, isn't tested here.", "the_layer_alone_in_rev-vdW-DF2": {"copies_by_their_bonds": {"C to 1 Ru (×4)": 2, "C to 1 Ru (×3)": 1}}, "known_errors": ["Against 9 binding energies of H, O and small molecules on Ru, Rh and Ir, derived from measurements, the mean absolute error was 0.33 eV (29% of the mean size) in rev-vdW-DF2, 0.49 (43%) in r²SCAN+rVV10, 0.33 (29%) in optB88-vdW and 0.29 (25%) in RPBE. In rev-vdW-DF2, all of them were too strong. RPBE's error is mostly that of NH₃ and two alkanes, which it binds too weakly or not at all. In rev-vdW-DF2, 7 differences between them of over 0.2 eV (0.61 on average) were 25% off, and 100% had the right sign. So rev-vdW-DF2 missed our pass mark (0.2 eV and 25%, with differences under 50% off and 85% right in sign). Trends between faces are barely tested. No measured case had a halogen, a precursor or a large ligand, or was on Mo or a compound.", "That check is of clean faces. Among spectators only two values were checked, water's binding among O on Ru and CO's barrier to burning among O on Rh (with 0.44 of a layer, against the measured 0.5), and the mean absolute error was 0.18 eV (20% of the mean size) in rev-vdW-DF2, 0.33 (37%) in r²SCAN+rVV10, 0.18 (21%) in optB88-vdW and 0.27 (30%) in RPBE. These are too few for a pass.", "A lower arrangement may exist. A fragment that is no step's reactant has seldom had such a start.", "Of 161 random states and tops on covered faces, a search twice as long from another seed found one lower by over 0.1 eV for 29 (18%), by 1.12 eV at most, and only a higher one for 25. It found one for 1 of the 2 that had none.", "In 14 random cases with no spin in the narrower cells, VASP's r²SCAN+rVV10 gave the saddles' heights over their two ends within 0.008 eV of this program's on average (1.0% of their mean size), and 0.04 eV at worst."], "search": "The learned potential PET-MAD relaxed 64 starts, and then 32 changes to the lowest. Another learned potential relaxed the lowest again. DFT relaxed 5 of the proposed structures.", "reaction": "2 H2O(g) + CH4(g) → HCOO* + 3.5 H2(g)", "its_energy_eV": {"covered": {"rev-vdW-DF2": -0.06, "r²SCAN+rVV10": 0.04, "optB88-vdW": -0.26, "RPBE": 0.59, "range": "0.85 eV, 358% of their mean size (0.30 eV without RPBE)", "signs": "differ"}, "clean": {"rev-vdW-DF2": 0.05, "r²SCAN+rVV10": 0.09, "optB88-vdW": -0.08, "RPBE": 0.8}}, "rise_from_the_clean_face_eV": {"rev-vdW-DF2": -0.11, "r²SCAN+rVV10": -0.06, "optB88-vdW": -0.17, "RPBE": -0.21, "range": "0.15 eV, 109% of their mean size (0.11 eV without RPBE)", "signs": "agree"}, "in_rev-vdW-DF2": {"bonded": "O to 1 Ru (×2)", "bonded_on_the_clean_face": "O to 1 Ru (×2)", "bonds_to_the_slab_Å": {"O1–Ru(s)": [2.09], "O4–Ru(s)": [2.08]}, "own_bonds_Å": {"O1–C2": 1.27, "C2–H3": 1.11, "C2–O4": 1.27}, "bader_charge_e": -0.63, "bader_charges_e": {"O1": -1.14, "C2": 1.57, "H3": 0.07, "O4": -1.12}, "work_function_eV": {"the_layer_alone": 4.23, "with_it": 4.17}, "wavenumbers_cm-1": "54 119 147 299 317 343 738 951 1293 1324 1487 2945", "to_the_nearest_spectators_Å": ["O1–H(l) 2.38", "O4–H(l) 2.87", "O1–H(l) 4.34"], "structure_Å": "O1 0.00 0.00 1.90; C2 -0.02 -1.14 2.45; H3 -0.25 -1.16 3.54; O4 0.18 -2.26 1.89; Ru(s) 0.37 0.25 -0.14; Ru(s) 0.65 -2.41 -0.13; H(l) -1.36 1.96 1.95; H(l) -2.40 -3.46 1.52; H(l) -4.13 1.29 1.65"}, "run_times": ["a search for a fragment's layers with the learned potential PET-MAD (160 atoms): 4,257 s on 16 vCPUs (AMD EPYC).", "anneals by molecular dynamics, and relaxations with a learned potential, and not DFT (110 atoms): 30 s on one shared H100.", "relaxations with a learned potential, and not DFT, 2 runs (110 to 114 atoms): 2 s each on one shared H100.", "rev-vdW-DF2 relaxation of a slab in our DFT code, 10 runs (110 to 114 atoms): 142 to 547 s each on 16 vCPUs (AMD EPYC, Intel Xeon).", "rev-vdW-DF2 single point on a slab in our DFT code, with a search for lower electronic states, 3 runs (110 to 114 atoms): 81 to 1,429 s each on 16 vCPUs (AMD EPYC, Intel Xeon).", "a search for a fragment's poses with the learned potential PET-MAD (84 atoms): 513 s on 16 vCPUs (Intel Xeon).", "a search for a fragment's poses among spectators with the learned potential PET-MAD (114 atoms): 566 s on 16 vCPUs (AMD EPYC).", "r²SCAN+rVV10 single point on a slab in our DFT code, with a search for lower electronic states, 2 runs (110 to 114 atoms): 208 to 295 s each on 16 vCPUs (AMD EPYC).", "optB88-vdW single point on a slab in our DFT code, with a search for lower electronic states, 2 runs (110 to 114 atoms): 73 to 154 s each on 16 vCPUs (AMD EPYC).", "RPBE single point on a slab in our DFT code, with a search for lower electronic states, 2 runs (110 to 114 atoms): 45 to 125 s each on 16 vCPUs (AMD EPYC, Intel Xeon).", "rev-vdW-DF2 force constants of an adsorbate by finite differences in our DFT code (114 atoms): 1,022 s on 16 vCPUs (AMD EPYC)."]}